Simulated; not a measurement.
{"formula": "In8GaSn6", "space_group": "R-3", "property": "Bader charges", "method": {"name": "r²SCAN, with Bader's analysis of the density", "program": "our DFT code", "known_error": "In our tests on over 100 crystals, our DFT code's and VASP's mean charges of an element differed by 0.01 e in the median, and by about 0.3 e at most, in perchlorates, where our DFT code's match a calculation with all the electrons."}, "notes": ["A Bader charge is not an oxidation state: in a salt it's usually smaller, and in an alloy it also counts how the atoms share the space.", "Our own script averages the atoms' charges, and gives any maximum of the density on a bond between two like atoms of a non-metal or metalloid to those atoms.", "Electrons between the atoms, as in an electride, count as an atom's unless the density has a maximum there.", "The values leave out spin–orbit coupling.", "The remaining notes are on the crystal's structure and ground state.", "r²SCAN puts grey tin, the reference for Sn, about 0.1 eV per atom too far below white tin, the metal (against the real difference in Mehl et al., arXiv:2010.07168). So a metal's formation energy can be about 0.1 eV too high for each Sn atom, as our fit to measured intermetallics also finds, with a wide scatter. That changes its energy above the hull only where elemental Sn is a competing phase."], "caution": "The crystal's structure or ground state is in some doubt; see the notes after the results.", "structure": {"cell": {"a": 8.825, "c": 18.383}, "sites": [["In", "6c", 0, 0, 0.4187], ["In", "18f", 0.0706, 0.2459, 0.1475], ["Ga", "3a", 0, 0, 0], ["Sn", "18f", 0.0859, 0.7962, 0.6945]], "relaxed_in": "r²SCAN", "starting_structure": "a calculated one from the Alexandria database"}, "values": {"mean_charges_e": {"In": 0.09, "Ga": -0.16, "Sn": -0.1}, "mean_basin_volumes_Å3": {"In": 27.0, "Ga": 19.6, "Sn": 29.6}}, "ground_state": {"method": "r²SCAN", "program": "our DFT code", "energy_above_hull_meV_per_atom": 111, "magnetic_order": "none"}, "notes_on_the_results": {"notes": ["The remaining notes are on the crystal's structure and ground state.", "Started from a learned potential's guess instead, DFT relaxes the crystal into another form, with space group R-3m and 27.37 Å³ per atom, which is 4 meV per atom lower."]}, "run_times": {"this_property": ["Our DFT code, r²SCAN single point with Bader charges (15 atoms, 324 k-points): 18 s on 16 vCPUs (AMD EPYC)."]}}